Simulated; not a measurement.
{"formula": "Ni2V2O7", "space_group": "C2/m", "property": "relaxed structure and formation energy", "method": {"name": "r²SCAN+U (U = 2.4 eV on Ni and 1 eV on V)", "program": "dft", "known_error": "On oxides and halides with a U in our tests, it missed measured formation enthalpies by 0.03 eV per atom and volumes by 1% on average. Its competing phases and elements may have used one too. Put on one zero, their energies agreed within 0.13 meV per atom in nine of ten, but about one magnetic run in fifty ended in another state."}, "notes": ["A learned potential took the relaxation's first steps, and DFT finished it. No distortion of lower symmetry was looked for, except any that an order of spins or orbitals brings, so the crystal may be unstable against one.", "The hull is built from a list of measured and predicted phases of these elements, in the same method. Most of those were relaxed by a learned potential and then loosely by DFT, which in a few left the potential's cell as it was.", "The energies of the metals with a U, and of O₂, F₂ and Cl₂, each have a shift that is fitted to measured formation enthalpies.", "A label such as O1 counts that element's sites, in the structure's order.", "The formation energy is relative to Ni's fitted energy, V's fitted energy and O₂'s fitted energy.", "Its gap is called direct or indirect in the zone of the magnetic cell, which is twice as large as the crystal's primitive cell and folds its bands.", "In our tests on oxides of divalent Mn or Ni, the gap in r²SCAN with a U was mostly too narrow, by up to 1.8 eV.", "r²SCAN+U can choose the wrong magnetic order, or give one to a crystal that really has none."], "structure": {"cell": {"a": 6.245, "b": 8.577, "c": 4.94, "beta": 101.1}, "sites": [["Ni", "4g", 0, 0.317, 0], ["V", "4i", 0.249, 0, 0.3936], ["O", "2c", 0, 0, 0.5], ["O", "4i", 0.4181, 0, 0.7247], ["O", "8j", 0.2311, 0.1675, 0.2061]], "relaxed_in": "r²SCAN+U (U = 2.4 eV on Ni and 1 eV on V)", "before_relaxation": {"source": "a calculated one from the Open Quantum Materials Database", "space_group": "C2/m", "cell": {"a": 6.172, "b": 8.567, "c": 4.952, "beta": 100.36}, "sites": [["Ni", "4g", 0, 0.3159, 0], ["V", "4i", 0.255, 0, 0.3901], ["O", "2c", 0, 0, 0.5], ["O", "4i", 0.4235, 0, 0.7285], ["O", "8j", 0.2283, 0.1712, 0.2046]]}}, "values": {"formation_energy_eV_per_atom": -1.936, "energy_above_hull_meV_per_atom": 51, "band_gap_eV": 2.28, "gap_is_direct": false, "least_direct_gap_eV": 2.37, "density_g_per_cm3": 4.24, "volume_Å3_per_atom": 11.8, "magnetic_order": "antiferromagnetic", "kind_of_order_is_decided_in_this_method": true, "net_moment_μB_per_formula_unit": 0.0, "dimensions_of_bonding": 3, "is_polar": false, "nearest_neighbours_Å": {"V–O": 1.7, "Ni–O": 2.05}, "neighbours": {"Ni": "6 O (2 at 2.05, 2 at 2.08 and 2 at 2.13 Å)", "V": "5 O (4 at 1.70 to 1.77 and 1 at 2.27 Å)", "O1": "2 V at 1.73 Å (180° apart)", "O2": "2 V at 1.77 and 2.27 Å and 2 Ni at 2.08 Å", "O3": "1 V at 1.70 Å and 2 Ni at 2.05 and 2.13 Å"}, "shortest_distances_of_other_pairs_Å": {"V–V": 3.11, "Ni–Ni": 3.14, "Ni–V": 3.14}, "lowest_mixture_of_other_formulas": [{"formula": "Ni3V2O8", "space_group": "Cmce", "share_of_atoms": 0.591, "formation_energy_eV_per_atom": -1.895, "structure_is_from": "the Materials Project"}, {"formula": "NiV2O6", "space_group": "P-1", "share_of_atoms": 0.409, "formation_energy_eV_per_atom": -2.107, "structure_is_from": "the Materials Project"}], "energy_above_that_mixture_meV_per_atom": 46}, "measured": ["Measured on V2Ni2O7 (P21/c): volume 11.33 Å³/atom (diffraction)."], "notes_on_the_results": {"notes": ["Through its 6 O, Ni shares edges with 3 Ni and 2 V, and corners with 4 V. Through its 5 O, V shares edges with 2 Ni and 1 V, and corners with 4 Ni and 1 V (V–O–V 180°).", "The crystal lies 51 meV per atom above another structure of this formula, a measured one (COD 9007601) in space group P2_1/c. That structure has a formation energy of −1.987 eV per atom and 11.4 Å³ per atom, and is listed with 44 atoms in its primitive cell. On its own mesh of k-points, that structure's gap is 2.8 eV in r²SCAN+U (a full calculation may find another magnetic order, and a gap that differs by about 1 eV).", "The relaxed crystal is itself among the listed phases, one built by analogy with a form of Mn₂V₂O₇.", "Occupations of the d shells' natural orbitals, out of 1 for each spin, with U = 2.4 eV on Ni and 1 eV on V: Ni, majority 1.00 × 2, 0.99 × 3 and minority 1.00, 0.99 × 2, 0.13, 0.12; V, majority 0.36 × 2, 0.34, 0.29, 0.27 and minority 0.36 × 2, 0.34, 0.26, 0.25."]}, "run_times": {"relaxation_and_ground_state": ["The learned potential PET-OMat, first guess at the structure, which DFT may not use (11 atoms): 9 s on 4 vCPUs (Intel Xeon).", "r²SCAN+U single point, 12 runs: from 7 s (11 atoms, 80 k-points, light settings) to 31 s (22 atoms, 40 k-points, spin-polarised, light settings) on 4 vCPUs, summing to 3.4 min.", "r²SCAN+U single point, 6 runs (spin-polarised): from 7 s (22 atoms, 48 k-points, light settings) to 21 s (22 atoms, 144 k-points) on 16 vCPUs (AMD EPYC), summing to 67 s.", "r²SCAN+U relaxation (11 atoms, 80 k-points, spin-polarised, 7 steps): 11 s on 16 vCPUs (AMD EPYC).", "r²SCAN+U single point with band energies, 3 runs (22 atoms, 144 k-points, spin-polarised): from 12 s (bands at 11 k-points) to 26 s (bands at 90 k-points) on 16 vCPUs (AMD EPYC), summing to 61 s.", "Together these used 51 vCPU-minutes."]}}